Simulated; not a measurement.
{"material": "amorphous SiO₂/largely crystalline HfO₂ with an oxide layer of 50% P and 50% W", "family": "dipole layers between amorphous silica and largely crystalline hafnia", "design": {"dopant": "W", "codopant": "P", "share": 50}, "added_cations_1e14_per_cm2": {"P": 3.63, "W": 3.63}, "method": "Learned potentials made this structure. NEP89 quenched the two films, and PET-MAD relaxed them, and then, with every mass set to 25 u, melted the middle of the stack at 5000 K, held it at 3200 K for 4.5 ps, cooled it to 1400 K in 9 ps and then to 100 K, and relaxed it. r²SCAN at 500 eV (PAW, Γ point, dipole correction) then relaxed it for up to 12 steps, towards 0.12 eV/Å. Atoms tagged 0 stayed where the potentials put them, and those tagged 2 moved as one body. The undoped stacks' and crystalline oxides' values were calculated beforehand in the DFT code, with the same PAW files. A threshold shift is the vacuum step of a blank, which is the same stack with a layer of HfO₂, less this stack's. In trials with P alone, no chain of bonds joined the silica to the hafnia in 3 of 16 cells. The shift of such a cell is that of two separate faces with the oxide between them, and not of a bonded gate stack.", "check_against_measurements": "This method missed its check: for six elements, differences between mean shifts were 0.32 V off, where 0.25 was allowed and predicting no change gives 0.44. That supports a large change's direction, and not its size. The other quantities are unchecked. No measured shift was compared for P. No measured shift was compared for W.", "limits": "There is no silicon channel, gate metal or fixed charge, and the layer was put at the interface by hand. The potentials have no explicit long-range electrostatics. PET-MAD's energies favour large dipoles more than r²SCAN's do, so it probably exaggerates differences between layers. The slab's free faces can set its gap. The melt's height is fixed by an assumed volume for each oxide, which the added thickness mostly repeats.", "note": "This is one small glass. Its step scatters from glass to glass by 0.6 to 1.2 V, depending on the layer, so only the mean of many is a prediction. A state's shares are as the DFT code divides it among the atoms, and another division would give other shares.", "zero_of_the_shifts": "The blank only adds HfO₂ to HfO₂, which should shift nothing, yet its vacuum step lies 0.26 ± 0.05 V from that of the stack with no layer, for an unknown cause. So the zero of these shifts is unsure by about that much, and those from the blank were mostly more negative than the measured ones.", "threshold_shift_of_all_cells_V": {"mean": -0.335, "standard_error": 0.097, "cells": 124, "mean_from_the_stack_with_no_layer": -0.058}, "r2SCAN": {"vacuum_step_hafnia_less_silica_eV": -0.586, "slab_gap_eV": 2.16, "highest_filled_state_shares": {"Si": 0.0, "O": 0.96, "Hf": 0.04, "W": 0.0, "P": 0.0}, "lowest_empty_state_shares": {"Si": 0.01, "O": 0.35, "Hf": 0.01, "W": 0.61, "P": 0.01}, "threshold_shift_V": -1.506, "largest_force_left_eV_per_angstrom": 0.095, "dopants": {"P": {"effective_coordination_number": 3.88, "oxygen_bond_angstrom": 1.533, "share_of_its_oxygens_on_Si": 0.0, "share_of_its_oxygens_on_Hf": 0.73}, "W": {"effective_coordination_number": 4.5, "oxygen_bond_angstrom": 1.835, "share_of_its_oxygens_on_Si": 0.28, "share_of_its_oxygens_on_Hf": 0.28}}, "Si_O_Si_bridges": 45, "oxygens_on_one_Si": 6, "O_O_bonds": 0}, "structure_from_the_learned_potentials": {"cell_angstrom": [10.5, 10.5, 31.0], "elements": "Si O Si Si Si O O O O Si O O Si O O O O O Si O O Si O O Si Si O Si O Si O O O O Si O O Si O Si O O O Si Si O Si Si Si O Si O O O Si O O O O O O O O Si O O O O O Si O O O Hf Hf Hf Hf Hf Hf O Hf O Hf O O O O O Hf Hf O O O O Hf O O O Hf O O O O O Hf O O O O Hf Hf Hf Hf O O O O O O O O Hf O Hf O O O Hf O O O O Hf O O O O Hf O Hf O O Hf O O O O W O O O O O W O O O O P O W O W O O P O O O O O P O P", "tags": "111101100011101111100011001001100010010001111001001111000110010000110111121221211111212122211222211112121211212212112211112112211122112222221222111111111111111111111111111111", "positions_angstrom": [[9.305, 8.667, 11.757], [8.616, 10.035, 11.354], [6.506, 7.827, 12.028], [2.174, 7.058, 9.606], [8.864, 7.868, 6.529], [8.636, 10.494, 14.041], [1.256, 5.769, 10.008], [5.533, 2.681, 6.867], [7.373, 4.471, 6.227], [2.384, 2.802, 9.082], [2.916, 9.851, 12.618], [9.419, 4.318, 10.454], [5.187, 5.005, 11.992], [10.433, 10.126, 8.758], [4.546, 10.06, 10.578], [8.949, 1.494, 9.907], [9.331, 7.721, 10.435], [3.194, 1.669, 9.877], [7.977, 7.414, 9.567], [9.747, 3.645, 5.578], [7.304, 3.575, 8.671], [9.928, 2.061, 5.958], [6.044, 6.32, 12.411], [0.291, 8.863, 12.33], [4.35, 5.27, 8.987], [6.373, 3.944, 7.377], [2.333, 7.972, 10.923], [0.784, 9.171, 7.745], [3.167, 4.187, 8.867], [0.033, 4.642, 13.636], [0.774, 4.391, 12.219], [6.188, 0.344, 5.848], [8.029, 0.079, 7.693], [1.421, 7.861, 8.431], [0.527, 4.454, 10.643], [2.064, 2.247, 7.619], [4.922, 0.519, 8.201], [6.016, 2.086, 11.94], [10.311, 8.581, 6.608], [8.949, 4.845, 6.36], [3.718, 6.763, 9.066], [2.202, 7.594, 13.564], [8.059, 7.969, 12.738], [8.474, 4.568, 9.189], [4.607, 0.912, 9.714], [1.906, 10.106, 7.062], [2.13, 1.106, 6.486], [8.869, 1.129, 11.487], [5.07, 1.144, 6.7], [5.334, 5.141, 7.718], [4.469, 10.076, 12.198], [5.454, 8.857, 12.665], [5.706, 1.917, 10.353], [7.618, 5.863, 9.607], [7.746, 10.481, 6.088], [3.649, 1.097, 5.902], [9.071, 6.394, 5.854], [5.057, 4.988, 10.405], [5.805, 3.599, 12.463], [9.815, 1.931, 7.587], [0.899, 1.515, 5.487], [5.052, 1.01, 12.717], [9.45, 4.824, 7.916], [9.256, 0.728, 8.526], [8.181, 7.773, 8.014], [7.981, 8.925, 5.648], [1.317, 5.361, 14.458], [7.575, 1.83, 12.152], [8.751, 1.072, 5.37], [1.909, 8.596, 12.34], [6.758, 8.074, 10.441], [1.082, 3.124, 9.935], [0.099, 9.019, 20.995], [7.076, 9.178, 25.2], [5.073, 7.111, 18.702], [8.826, 6.594, 24.101], [5.324, 1.342, 24.099], [3.584, 5.564, 21.409], [5.324, 6.592, 24.103], [6.546, 6.05, 19.551], [6.994, 5.497, 21.355], [8.839, 1.182, 21.885], [7.217, 1.933, 20.93], [9.149, 4.616, 17.461], [1.823, 10.473, 25.57], [4.807, 3.997, 21.071], [0.079, 5.185, 23.622], [1.801, 6.589, 21.984], [0.075, 9.181, 25.201], [1.824, 6.592, 24.106], [0.072, 10.435, 23.617], [7.648, 2.458, 18.892], [8.273, 1.992, 15.788], [3.573, 10.43, 23.615], [0.075, 3.928, 25.203], [7.076, 2.455, 23.811], [1.822, 2.779, 25.627], [0.364, 0.316, 19.324], [0.308, 3.745, 21.744], [6.765, 0.3, 19.671], [7.93, 3.74, 21.291], [8.826, 8.03, 25.628], [2.242, 3.911, 21.693], [5.324, 10.471, 25.572], [10.137, 9.069, 18.822], [0.076, 7.711, 23.811], [1.873, 1.254, 22.048], [8.91, 9.779, 17.284], [8.823, 10.471, 25.576], [3.659, 2.355, 21.4], [8.826, 1.343, 24.101], [3.575, 9.178, 25.199], [0.178, 0.486, 21.36], [1.825, 8.032, 25.63], [5.463, 1.539, 21.872], [2.508, 0.431, 17.408], [7.077, 10.428, 23.616], [3.574, 7.704, 23.814], [5.713, 8.562, 20.073], [8.697, 6.538, 21.952], [10.396, 7.84, 14.895], [1.491, 1.91, 18.555], [0.074, 2.463, 23.808], [0.275, 5.312, 18.33], [5.291, 6.442, 22.02], [7.076, 7.705, 23.812], [8.822, 5.221, 25.573], [8.488, 7.095, 14.706], [3.551, 6.328, 19.582], [7.164, 5.676, 15.134], [5.325, 2.779, 25.625], [3.571, 5.178, 23.619], [0.004, 7.057, 21.264], [1.556, 3.873, 18.192], [7.072, 5.179, 23.617], [3.574, 2.456, 23.812], [5.323, 5.22, 25.575], [3.574, 3.927, 25.203], [8.826, 2.779, 25.628], [1.822, 1.344, 24.097], [3.126, 1.86, 19.64], [5.325, 8.03, 25.626], [7.075, 3.927, 25.201], [1.825, 5.222, 25.582], [8.273, 8.841, 19.843], [7.289, 8.764, 15.439], [5.011, 4.518, 15.149], [1.561, 7.309, 15.344], [2.705, 3.171, 14.925], [1.544, 8.772, 18.234], [6.694, 3.904, 16.861], [0.273, 2.409, 20.376], [10.038, 3.346, 14.387], [8.467, 2.906, 17.368], [6.701, 8.848, 17.905], [3.179, 6.21, 15.675], [2.342, 8.874, 15.95], [8.596, 7.362, 16.872], [2.666, 9.422, 17.438], [10.376, 7.133, 19.255], [3.227, 4.742, 14.541], [3.998, 8.824, 17.814], [9.603, 1.384, 14.396], [10.046, 2.173, 17.648], [10.077, 1.524, 12.471], [7.888, 8.73, 16.827], [0.938, 6.515, 16.85], [5.527, 6.162, 16.956], [9.413, 5.777, 13.558], [3.729, 5.034, 12.766], [0.446, 0.743, 15.221], [6.141, 5.074, 16.094], [0.005, 5.095, 20.417], [6.881, 9.32, 19.504]]}, "structure_after_r2SCAN": {"cell_angstrom": [10.5, 10.5, 31.0], "elements": "Si O Si Si Si O O O O Si O O Si O O O O O Si O O Si O O Si Si O Si O Si O O O O Si O O Si O Si O O O Si Si O Si Si Si O Si O O O Si O O O O O O O O Si O O O O O Si O O O Hf Hf Hf Hf Hf Hf O Hf O Hf O O O O O Hf Hf O O O O Hf O O O Hf O O O O O Hf O O O O Hf Hf Hf Hf O O O O O O O O Hf O Hf O O O Hf O O O O Hf O O O O Hf O Hf O O Hf O O O O W O O O O O W O O O O P O W O W O O P O O O O O P O P", "tags": "111101100011101111100011001001100010010001111001001111000110010000110111121221211111212122211222211112121211212212112211112112211122112222221222111111111111111111111111111111", "positions_angstrom": [[9.401, 8.572, 11.798], [8.809, 9.965, 11.351], [6.59, 7.795, 12.051], [2.175, 7.048, 9.61], [8.864, 7.868, 6.529], [9.034, 10.333, 14.034], [1.245, 5.756, 9.962], [5.533, 2.681, 6.867], [7.373, 4.471, 6.227], [2.384, 2.802, 9.082], [2.966, 9.778, 12.648], [9.433, 4.309, 10.462], [5.297, 4.946, 11.984], [10.433, 10.126, 8.758], [4.542, 10.039, 10.584], [8.94, 1.463, 9.923], [9.392, 7.649, 10.449], [3.235, 1.692, 9.878], [8.028, 7.4, 9.575], [9.747, 3.645, 5.578], [7.304, 3.575, 8.671], [9.928, 2.061, 5.958], [6.129, 6.282, 12.384], [0.37, 8.663, 12.43], [4.35, 5.27, 8.987], [6.373, 3.944, 7.377], [2.375, 7.879, 10.978], [0.784, 9.171, 7.745], [3.167, 4.187, 8.867], [0.246, 4.604, 13.703], [0.864, 4.45, 12.213], [6.188, 0.344, 5.848], [8.029, 0.079, 7.693], [1.421, 7.861, 8.431], [0.545, 4.454, 10.649], [2.064, 2.247, 7.619], [4.922, 0.519, 8.201], [6.103, 2.006, 11.94], [10.311, 8.581, 6.608], [8.949, 4.845, 6.36], [3.718, 6.763, 9.066], [2.376, 7.528, 13.671], [8.138, 7.911, 12.774], [8.484, 4.557, 9.195], [4.627, 0.896, 9.724], [1.906, 10.106, 7.062], [2.13, 1.106, 6.486], [8.96, 1.065, 11.506], [5.07, 1.144, 6.7], [5.334, 5.141, 7.718], [4.507, 10.036, 12.209], [5.532, 8.838, 12.664], [5.779, 1.845, 10.354], [7.63, 5.857, 9.605], [7.746, 10.481, 6.088], [3.649, 1.097, 5.902], [9.071, 6.394, 5.854], [5.047, 4.97, 10.411], [5.997, 3.557, 12.388], [9.815, 1.931, 7.587], [0.899, 1.515, 5.487], [5.077, 0.983, 12.712], [9.45, 4.824, 7.916], [9.256, 0.728, 8.526], [8.181, 7.773, 8.014], [7.981, 8.925, 5.648], [1.559, 5.242, 14.537], [7.626, 1.632, 12.219], [8.751, 1.072, 5.37], [2.0, 8.476, 12.429], [6.84, 8.088, 10.469], [1.088, 3.112, 9.948], [0.45, 8.849, 21.269], [7.482, 9.026, 25.464], [5.44, 6.922, 18.915], [9.232, 6.441, 24.365], [5.729, 1.19, 24.363], [3.986, 5.425, 21.676], [5.73, 6.439, 24.366], [6.924, 5.931, 19.798], [7.37, 5.348, 21.601], [9.235, 1.052, 22.126], [7.613, 1.766, 21.14], [9.603, 4.412, 17.714], [2.228, 10.32, 25.834], [5.202, 3.859, 21.324], [0.485, 5.033, 23.886], [2.208, 6.451, 22.244], [0.481, 9.028, 25.465], [2.23, 6.44, 24.37], [0.477, 10.282, 23.881], [8.02, 2.32, 19.014], [8.714, 1.774, 15.923], [3.978, 10.277, 23.879], [0.481, 3.776, 25.467], [7.482, 2.303, 24.075], [2.228, 2.626, 25.89], [0.805, 0.136, 19.61], [0.742, 3.568, 22.007], [7.143, 0.157, 19.874], [8.264, 3.58, 21.465], [9.232, 7.877, 25.892], [2.658, 3.763, 21.963], [5.73, 10.318, 25.835], [10.524, 8.909, 19.123], [0.482, 7.558, 24.075], [2.262, 1.126, 22.307], [9.346, 9.519, 17.532], [9.228, 10.319, 25.839], [4.068, 2.208, 21.657], [9.232, 1.19, 24.364], [3.981, 9.026, 25.463], [0.571, 0.318, 21.644], [2.23, 7.88, 25.893], [5.884, 1.402, 22.12], [2.859, 0.229, 17.642], [7.482, 10.276, 23.879], [3.98, 7.552, 24.077], [6.035, 8.442, 20.254], [9.092, 6.357, 22.205], [10.632, 7.712, 15.1], [1.887, 1.745, 18.823], [0.48, 2.31, 24.072], [0.694, 5.171, 18.572], [5.687, 6.306, 22.283], [7.481, 7.553, 24.076], [9.227, 5.068, 25.836], [8.677, 7.084, 14.797], [3.935, 6.165, 19.829], [7.234, 5.751, 15.157], [5.73, 2.626, 25.889], [3.977, 5.025, 23.883], [0.397, 6.876, 21.53], [1.928, 3.7, 18.424], [7.478, 5.027, 23.881], [3.98, 2.303, 24.076], [5.728, 5.067, 25.839], [3.979, 3.774, 25.466], [9.232, 2.627, 25.892], [2.228, 1.192, 24.361], [3.53, 1.723, 19.893], [5.731, 7.877, 25.89], [7.481, 3.774, 25.464], [2.23, 5.069, 25.846], [8.612, 8.68, 20.073], [7.671, 8.83, 15.647], [5.256, 4.311, 15.313], [1.805, 7.176, 15.483], [2.924, 3.058, 15.068], [1.908, 8.566, 18.47], [7.207, 3.796, 16.778], [0.673, 2.242, 20.624], [10.261, 3.268, 14.393], [8.888, 2.722, 17.512], [7.067, 8.721, 18.107], [3.47, 6.119, 15.725], [2.603, 8.718, 16.143], [8.773, 7.149, 16.955], [3.001, 9.216, 17.635], [10.723, 6.969, 19.511], [3.493, 4.606, 14.664], [4.338, 8.593, 17.946], [9.907, 1.287, 14.409], [10.439, 1.951, 17.837], [10.185, 1.53, 12.428], [8.241, 8.59, 17.025], [1.276, 6.365, 17.017], [5.786, 5.865, 17.196], [9.609, 5.734, 13.718], [3.907, 4.91, 12.868], [0.854, 0.707, 15.081], [6.426, 4.936, 16.18], [0.462, 4.927, 20.676], [7.23, 9.171, 19.708]]}, "run_times": ["melt and quench of 2 cells with the learned potential PET-MAD, 64 runs (174 atoms): 2,220 to 6,675 s each on 4 vCPUs (AMD EPYC, Intel Xeon).", "r²SCAN relaxation, 128 runs (174 atoms): 137 to 687 s each on 16 vCPUs (AMD EPYC, Intel Xeon).", "HSE06 single point, 4 runs (174 atoms): 412 to 804 s each on 16 vCPUs (AMD EPYC, Intel Xeon)."]}